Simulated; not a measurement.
{"formula": "Li5MnN4", "space_group": "Pmmn", "property": "electric field gradients and quadrupole couplings", "method": {"name": "r²SCAN", "program": "dft", "known_error": "In our tests on 74 crystals, 83 quadrupole couplings of various elements lay typically 10% from the measured ones, and within 25% four times in five, though small ones can be far off."}, "notes": ["The gradients are for atoms at rest. Vzz is the tensor's principal value of largest size. A coupling is the size of eQVzz/h, for the isotope's tabulated quadrupole moment Q (Stone, IAEA, INDC(NDS)-0833, 2021). A site's number counts its element's sites in the structure's order.", "The remaining notes are on the crystal's structure and ground state.", "The gap in r²SCAN is typically 20 to 30% too narrow, by our tests."], "structure": {"origin_choice": 2, "cell": {"a": 6.339, "b": 6.436, "c": 4.796}, "sites": [["Li", "2a", 0.25, 0.25, 0.1828], ["Li", "8g", 0.0072, 0.5482, 0.2563], ["Mn", "2b", 0.25, 0.75, 0.7801], ["N", "4e", 0.25, 0.53, 0.9736], ["N", "4f", 0.5285, 0.25, 0.4145]], "relaxed_in": "r²SCAN", "starting_structure": "a guess, made by putting other elements into another crystal's structure, and relaxing or resizing it with learned potentials"}, "values": {"sites": {"Li1": {"Vzz_1e21_V_per_m2": -0.034, "asymmetry": 0.65, "isotope": "7Li", "quadrupole_coupling_size_MHz": 0.033, "highest_NQR_line_MHz": 0.018}, "Li2": {"Vzz_1e21_V_per_m2": 0.12, "asymmetry": 0.73, "isotope": "7Li", "quadrupole_coupling_size_MHz": 0.116, "highest_NQR_line_MHz": 0.063}, "Mn": {"Vzz_1e21_V_per_m2": 1.73, "asymmetry": 0.6, "Vzz_axis": "along c", "isotope": "55Mn", "quadrupole_coupling_size_MHz": 13.8, "highest_NQR_line_MHz": 3.9}, "N1": {"Vzz_1e21_V_per_m2": 1.73, "asymmetry": 0.35, "isotope": "14N", "quadrupole_coupling_size_MHz": 0.855, "highest_NQR_line_MHz": 0.717}, "N2": {"Vzz_1e21_V_per_m2": 1.63, "asymmetry": 0.2, "isotope": "14N", "quadrupole_coupling_size_MHz": 0.806, "highest_NQR_line_MHz": 0.645}}}, "ground_state": {"method": "r²SCAN", "program": "dft", "energy_above_hull_meV_per_atom": 19, "magnetic_order": "none"}, "notes_on_the_results": {"notes": ["By Löwdin's projections, Mn's d orbitals hold 5.45 electrons, and dxy + dx²−y² − (dxz + dyz)/2 − dz² is −0.02, with z along the axis of Vzz. These counts move charge from anions to cations, so they compare only between sites with like neighbours, and to about 0.03 electron. A positive imbalance makes Vzz more positive, but uneven p orbitals, which aren't counted, often outweigh it."]}, "run_times": {"this_property": ["r²SCAN single point with electric field gradients (20 atoms, 200 k-points): 27 s on 4 vCPUs (Intel Xeon).", "r²SCAN single point (20 atoms, 200 k-points): 40 s on 4 vCPUs (Intel Xeon).", "Together these used 4.5 vCPU-minutes."]}}